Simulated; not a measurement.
{"formula": "Ba2CeAlS5", "space_group": "Cmc2_1", "property": "refractive index and optical absorption", "method": {"name": "r²SCAN+rVV10 by independent particles, moved to HSE06's gap, without excitons, local fields, phonons or spin–orbit coupling", "program": "dft", "known_error": "We have no test on magnets, and in our tests on 54 other crystals with direct gaps over 1.2 eV, it missed the refractive index measured below the gap by 3% on average."}, "notes": ["Spin–orbit coupling, which is left out, splits a partly filled f shell, and may change the gap and this spectrum markedly.", "The onsets share the error of HSE06's gap. We have no test on such magnets, and in our tests on 44 magnetic insulators of 3d metals HSE06 missed the measured gap by 0.7 eV on average.", "The remaining notes are on the crystal's structure and ground state.", "r²SCAN leaves the 4f electron of trivalent Ce at the Fermi level, which can make an insulator a metal. A partly filled 4f shell has several states in r²SCAN, and a calculation can end in one that is up to 0.1 eV per atom above the lowest.", "Beside the open 4f shell of trivalent Ce, Eu or Yb, the gap in r²SCAN+rVV10 usually opens at the 4f levels, and was 4 to 8 times too narrow in our tests on five oxides.", "r²SCAN+rVV10 can choose the wrong magnetic order, or give one to a crystal that really has none."], "caution": "Some of these results are doubtful; see the notes after them.", "values": {"refractive_index_at_long_wavelengths": 2.08, "electronic_permittivity": 4.33, "refractive_index_at_589_nm": 2.14, "refractive_index_at_589_nm_by_polarisation": {"along a": 2.17, "along b": 2.13, "along c": 2.12}, "birefringence_at_long_wavelengths": 0.043, "birefringence_at_589_nm": 0.05, "abbe_number": null, "onset_of_direct_absorption_at_1_per_μm_eV": 3.03, "onset_above_band_gap_eV": 0.38, "onset_of_direct_absorption_at_10_per_μm_eV": 5.37, "direct_absorption_at_589_nm_per_μm": 0, "efficiency_of_an_ideal_solar_cell_0.5_μm_thick_by_direct_absorption_percent": 4.1}, "structure": {"cell": {"a": 4.115, "b": 18.032, "c": 13.059}, "sites": [["Ba", "4a", 0, 0.1151, 0], ["Ba", "4a", 0, 0.1288, 0.3497], ["Ce", "4a", 0, 0.1993, 0.6523], ["Al", "4a", 0, 0.4476, 0.2646], ["S", "4a", 0, 0.0335, 0.6763], ["S", "4a", 0, 0.2957, 0.0083], ["S", "4a", 0, 0.3245, 0.3069], ["S", "4a", 0, 0.3495, 0.6728], ["S", "4a", 0, 0.4947, 0.9126]], "relaxed_in": "r²SCAN+rVV10", "starting_structure": "a calculated one from the Alexandria database"}, "ground_state": {"method": "r²SCAN+rVV10", "program": "dft", "energy_above_hull_meV_per_atom": 37, "magnetic_order": "antiferromagnetic", "kind_of_order_is_decided_in_this_method": false}, "notes_on_the_results": {"notes": ["Every transition is moved up by 2.11 eV, which makes the least direct gap 2.65 eV, as in HSE06. That is also its band gap, to within 0.02 eV.", "The transition across r²SCAN+rVV10's least direct gap is forbidden or nearly so: its Kane energy 2|p|²/m is under 0.01 eV. The first transition at that point whose mean Kane energy is 1 eV or more lies 2.77 eV higher.", "Direct absorption that is under 1 per μm, but can still matter in a thick piece, begins at the least direct gap of 2.65 eV.", "Some polarisation reaches 1 per μm at 2.85 eV, and at 3.25 eV all of them do, a spread of 0.40 eV. By axis, it is first reached at 3.05 eV along a, 2.85 eV along b and 3.24 eV along c. In between, the strongest absorption falls back to 1.4 per μm, at 3.22 eV.", "Up to 10 eV, the mean ε₂, smoothed by 0.1 eV, has peaks of 0.18 at 3.9 eV and 9.1 at 8.7 eV.", "The mean index rises by 0.0456 from 656 to 486 nm, for an Abbe number of 24.9, which doesn't count, since the crystal absorbs at or near those wavelengths.", "Sunlight (AM1.5G) offers 4.6 mA/cm² above the band gap of 2.64 eV, of which a film 500 nm thick on a mirror, with no reflection at its front, absorbs 1.9. With only the radiative loss of a perfect absorber with that gap, a film's efficiency would be 4.1%. That is as uncertain as the absorption near the edge.", "The shift exceeds the gap that it corrects, so the strength of the absorption near the edge is uncertain. Where that absorption is strong, the index is uncertain too, even at long wavelengths. In a magnet one shift for all transitions is crude, and those within an ion's own shell, which colour many such crystals, are missing. r²SCAN+rVV10 misplaces the f levels of Ce, so the transitions from or to them are unreliable.", "The remaining notes are on the crystal's structure and ground state.", "The magnetic order is undecided, since the lowest states are too close to rank with confidence.", "The gap depends on the order: in r²SCAN+rVV10 and on the same k-points, another state, with a net moment of 1.0 μB per formula unit, has a gap that is 0.08 eV narrower."]}, "run_times": {"this_property": ["HSE06 single point with band energies, 2 runs (36 atoms, 6 k-points, bands at 6 k-points, spin-polarised): 18 to 19 min each on 32 vCPUs (Intel Xeon).", "PBEsol+U single point, 2 runs (36 atoms, 4 k-points, spin-polarised): 75 s to 13 min each on 4 vCPUs (Intel Xeon).", "PBEsol+U search for the lowest filling of the orbitals (36 atoms, 4 k-points, spin-polarised, light settings): 4.2 min on 4 vCPUs (Intel Xeon).", "r²SCAN+rVV10 single point with independent-particle optics, 2 runs (36 atoms, 40 k-points, spin-polarised): 5.8 min (1 k-point for the optics, 143 empty bands) and 74 min (261 empty bands, k·p interpolation between the k-points) on 16 vCPUs.", "Together these used 42 vCPU-hours."]}}